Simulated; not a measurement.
{"formula": "Zr2VAl", "space_group": "P4/mmm", "property": "orbital make-up of the electronic states", "method": {"name": "r²SCAN, with Löwdin's projections of the states", "program": "our DFT code", "known_error": "In our tests on 61 crystals, our DFT code and VASP agreed within 0.05 eV on a centre and 1 point on a share nine times in ten, but another choice of orbitals often changes a share by 10 to 60% of itself, and typically moves a centre by 0.1 eV, or by 0.3 for an early metal's d and 0.7 for a metal's p."}, "notes": ["Our DFT code projects the states on free atoms' orbitals, made orthogonal by Löwdin's method, and our own script averages over energy, so counts and shares are approximate.", "A shell's centre is the mean energy of the middle 80% of its filled states, over all its element's atoms, and its marks are the means around their 10% and 90% points. Its count includes its share of the bonds, so a formally empty shell has one too.", "Energies are from the Fermi level, and states are counted down to −17 eV. A shell may have gaps between its marks, so its centre is a mean and needn't be a level. Weight in a distant band can pull a mark far out, and the centre too.", "Densities of states are of both spins, and are converged to about 5%, except beside narrow peaks and in dips. Those at the Fermi level are averaged over about 0.1 eV, so beside a steep edge they take in its tail.", "The rest of the states lies in shells that aren't named, such as most elements' outer s, or in no orbital, as between the atoms. Most metals' empty p shells aren't projected on, so their neighbours' counts and shares take in part of that weight.", "The remaining notes are on the crystal's structure and ground state.", "r²SCAN can give a metal moments that are too large, or that the real one lacks, and can choose the wrong order."], "structure": {"cell": {"a": 3.439, "c": 6.509}, "sites": [["Zr", "2g", 0, 0, 0.2441], ["V", "1c", 0.5, 0.5, 0], ["Al", "1d", 0.5, 0.5, 0.5]], "relaxed_in": "r²SCAN", "starting_structure": "a calculated one from the Alexandria database"}, "values": {"filled_shells": {"Zr 4d": {"electrons_per_atom": 3.2, "centre_eV": -1.83, "lower_mark_eV": -3.9, "upper_mark_eV": -0.5}, "V 3d": {"electrons_per_atom": 3.8, "centre_eV": -1.55, "lower_mark_eV": -2.6, "upper_mark_eV": -0.6}, "Al 3p": {"electrons_per_atom": 2.4, "centre_eV": -2.46, "lower_mark_eV": -5.1, "upper_mark_eV": -0.7}}, "states_at_the_fermi_level_per_eV_per_atom": 0.6, "mean_states_per_eV_per_atom_in_ranges_from_the_fermi_level": {"−1.5 to 0 eV": 0.92, "−0.3 to 0 eV": 0.54, "0 to 0.3 eV": 0.62, "0 to 1.5 eV": 0.91}, "shares_at_the_fermi_level_percent": {"Zr 4d": 57, "V 3d": 25, "Al 3p": 9, "the rest": 9}, "states_at_the_fermi_level_per_eV_per_atom_of_its_element": {"Zr 4d": 0.67, "V 3d": 0.6, "Al 3p": 0.22}}, "ground_state": {"method": "r²SCAN", "program": "our DFT code", "energy_above_hull_meV_per_atom": 51, "magnetic_order": "ferromagnetic"}, "notes_on_the_results": {"notes": ["Within 1.5 eV of the Fermi level the density of states, per eV and atom and averaged over about 0.1 eV, is highest (1.69) at the lower end of that range. Within 1.5 eV of the Fermi level it is lowest (0.51) at −0.25 eV."]}, "run_times": {"this_property": ["Our DFT code, r²SCAN single point with density of states (4 atoms, 600 k-points, 3,610-point k-mesh for the density of states, spin-polarised): 30 s on 4 vCPUs (AMD EPYC)."]}}